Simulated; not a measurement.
{"formula": "YScCr2O8", "space_group": "F222", "property": "refractive index and optical absorption", "method": {"name": "r²SCAN+U by independent particles, moved to HSE06's gap, without excitons, local fields, phonons or spin–orbit coupling", "program": "dft", "known_error": "We have no test on magnets, and in our tests on 54 other crystals with direct gaps over 1.2 eV, it missed the refractive index measured below the gap by 3% on average."}, "notes": ["HSE06 can hold up moments and open a false gap in a compound that is really a metal, as many with one d electron or a mixed valence are.", "The onsets share the error of HSE06's gap. In our tests on 44 magnetic insulators of 3d metals, HSE06 missed the measured gap, mostly an edge of absorption, by 0.7 eV on average, and was usually too wide.", "Coordinates of k are in the reciprocal axes of the conventional cell.", "The remaining notes are on the crystal's structure and ground state.", "r²SCAN+U can choose the wrong magnetic order, or give one to a crystal that really has none.", "With a U, an order of the d orbitals can distort a crystal far more than it really does."], "caution": "Some of these results are doubtful; see the notes after them.", "values": {"refractive_index_at_long_wavelengths": 2.25, "electronic_permittivity": 5.07, "refractive_index_at_589_nm": 2.99, "refractive_index_at_589_nm_by_polarisation": {"along a": 2.96, "along b": 2.99, "along c": 3.03}, "birefringence_at_long_wavelengths": 0.183, "birefringence_at_589_nm": 0.068, "abbe_number": null, "onset_of_direct_absorption_at_1_per_μm_eV": 2.19, "onset_above_band_gap_eV": 0.42, "onset_of_direct_absorption_at_10_per_μm_eV": 2.19, "direct_absorption_at_589_nm_per_μm": 0, "efficiency_of_an_ideal_solar_cell_0.5_μm_thick_by_direct_absorption_percent": 10.9}, "structure": {"cell": {"a": 6.14, "b": 9.797, "c": 9.885}, "sites": [["Y", "4a", 0, 0, 0], ["Sc", "4d", 0.25, 0.25, 0.75], ["Cr", "4b", 0, 0, 0.5], ["Cr", "4c", 0.25, 0.25, 0.25], ["O", "16k", 0.0681, 0.1561, 0.1625], ["O", "16k", 0.1722, 0.0942, 0.5969]], "relaxed_in": "r²SCAN+U (U = 1 eV on Cr)", "starting_structure": "a calculated one from the Alexandria database"}, "ground_state": {"method": "r²SCAN+U", "program": "dft", "energy_above_hull_meV_per_atom": 64, "magnetic_order": "ferromagnetic"}, "notes_on_the_results": {"notes": ["Every transition is moved up by 1.61 eV, which makes the least direct gap 2.19 eV, as in HSE06. The band gap in HSE06 is 1.77 eV, and without phonons nothing is absorbed between the two.", "The transition across r²SCAN+U's least direct gap, at a point near k = (0.22, 0.67, 0), is weak: its Kane energy 2|p|²/m is 0.04 eV, as a mean over polarisations (0.00 along a, 0.11 along b and 0.00 along c). No transition at that point up to 3.0 eV higher has a mean Kane energy of 1 eV. But absorption is strong just above that gap, so the transition across the least direct gap doesn't describe the edge.", "Up to 9 eV, the mean ε₂, smoothed by 0.1 eV, has 5 peaks, of which the lowest in energy and the most prominent are 6.8 at 2.3 eV, 3.0 at 4.6 eV, 3.5 at 5.5 eV and 6.5 at 8.7 eV.", "The mean index doesn't rise from 656 nm to 486, where it is 2.57 and 1.35, so it has no Abbe number.", "Sunlight (AM1.5G) offers 20.5 mA/cm² above the band gap of 1.77 eV, of which a film 500 nm thick on a mirror, with no reflection at its front, absorbs 8.2 by direct transitions. With only the radiative loss of a perfect absorber with that gap, a film's efficiency would be 10.9%. With so indirect a gap a real film also absorbs with a phonon's help, as silicon does, and could be far more efficient. That is as uncertain as the absorption near the edge.", "The shift exceeds the gap that it corrects, so the strength of the absorption near the edge is uncertain. Where that absorption is strong, the index is uncertain too, even at long wavelengths. In a magnet one shift for all transitions is crude, and those within an ion's own shell, which colour many such crystals, are missing.", "The remaining notes are on the crystal's structure and ground state.", "The crystal's structure is within 0.1 Å of space group I-4m2.", "The crystal's relaxation began in space group I-4m2 with 12 atoms in the primitive cell, and didn't keep that symmetry.", "In our tests on oxides of tetravalent or pentavalent Cr, so narrow a gap in r²SCAN with a U was typically a quarter of HSE06's. So it may be several times too narrow, though the only one that we could set against measurement was too wide."]}, "run_times": {"this_property": ["HSE06 single point with band energies (12 atoms, 45 k-points, bands at 10 k-points, spin-polarised): 40 s on 16 vCPUs (AMD EPYC).", "r²SCAN+U single point with independent-particle optics (12 atoms, 256 k-points, 104 bands, k·p interpolation between the k-points, spin-polarised): 2.7 min on 4 vCPUs (AMD EPYC).", "r²SCAN+U single point with independent-particle optics (12 atoms, 256 k-points, 1 k-point for the optics, 36 empty bands, spin-polarised): 2.0 min on 4 vCPUs (AMD EPYC).", "Together these used 30 vCPU-minutes."]}}